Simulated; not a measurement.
{"formula": "BiInS", "space_group": "C2/m", "property": "refractive index and optical absorption", "method": {"name": "r²SCAN+rVV10 by independent particles, moved to HSE06's gap, without excitons, local fields, phonons or spin–orbit coupling", "program": "dft", "known_error": "In our test on PbTe, whose gap spin–orbit coupling nearly closes, this method falsely made it a solar cell of 28% efficiency."}, "notes": ["Local fields would lower the index and the absorption most for light polarised perpendicular to its layers. In our tests on four layered semiconductors, that index less the one within the layers was 0.2 to 0.6 too high, so a large birefringence may be half the real one, and a small one many times too small or of the wrong sign. If p, d or f levels of Bi form a band edge, spin–orbit coupling mixes them, which can shrink the spread between polarisations.", "The onsets share the error of HSE06's gap. In our tests on 56 compounds of Tl, Pb or Bi, HSE06 without spin–orbit coupling missed the measured gap by 0.5 eV on average, and was usually too wide.", "Coordinates of k are in the reciprocal axes of the conventional cell.", "The remaining notes are on the crystal's structure and ground state.", "The ground state's two gaps alone don't show whether spin–orbit coupling has inverted the bands.", "Without spin–orbit coupling, the gap in r²SCAN+rVV10 of a compound of Pb, Bi or Po can be far wider than the real one, as it is in PbTe and Bi₂Te₃.", "With spin–orbit coupling a gap in r²SCAN+rVV10 is usually too narrow, unless the bands are inverted, so it needn't be nearer the real one than the gap without."], "caution": "Some of these results are doubtful; see the notes after them.", "values": {"refractive_index_at_long_wavelengths": 3.26, "electronic_permittivity": 10.6, "refractive_index_at_589_nm": 3.78, "refractive_index_at_589_nm_by_polarisation": {"perpendicular to the bc plane": 3.58, "along b": 3.77, "along c": 3.97}, "birefringence_at_long_wavelengths": 0.307, "birefringence_at_589_nm": 0.39, "abbe_number": null, "onset_of_direct_absorption_at_1_per_μm_eV": 1.03, "onset_above_band_gap_eV": 0.07, "onset_of_direct_absorption_at_10_per_μm_eV": 2.01, "direct_absorption_at_589_nm_per_μm": 12, "efficiency_of_an_ideal_solar_cell_0.5_μm_thick_by_direct_absorption_percent": 28.5}, "structure": {"cell": {"a": 12.484, "b": 4.084, "c": 7.803, "beta": 115.59}, "sites": [["Bi", "4i", 0.1512, 0, 0.4435], ["In", "4i", 0.1706, 0, 0.0924], ["S", "4i", 0.3873, 0, 0.1292]], "relaxed_in": "r²SCAN+rVV10", "starting_structure": "a calculated one from the Alexandria database"}, "ground_state": {"method": "r²SCAN+rVV10", "program": "dft", "energy_above_hull_meV_per_atom": 50, "magnetic_order": "none"}, "notes_on_the_results": {"notes": ["Spin–orbit coupling takes much of HSE06's gap, so this spectrum, which lacks it, may be far from the real one.", "Every transition is moved up by 0.22 eV, which makes the least direct gap 0.96 eV, as in HSE06. That is also its band gap.", "The transition across r²SCAN+rVV10's least direct gap, at a point near k = (0.59, 0, 0.11), is allowed: its Kane energy 2|p|²/m is 1.6 eV, as a mean over polarisations.", "Some polarisation reaches 1 per μm at 0.97 eV, and at 1.64 eV all of them do, a spread of 0.67 eV.", "Up to 8 eV, the mean ε₂, smoothed, has a peak of 16 at 4.0 eV.", "Light of 589 nm lies above the direct gap, so the index there is the real part of a complex one, which we haven't tested and which can change fast with the wavelength. The mean index rises by 0.1071 from 656 to 486 nm, for an Abbe number of 25.9, which doesn't count, since the crystal absorbs at or near those wavelengths.", "Sunlight (AM1.5G) offers 50.4 mA/cm² above the band gap of 0.96 eV, of which a film 500 nm thick on a mirror, with no reflection at its front, absorbs 46.1. With only the radiative loss of a perfect absorber with that gap, a film's efficiency would be 28.5%.", "Spin–orbit coupling, which is left out, narrows the least direct gap by 0.56 eV, and may move the onsets by as much. A solar cell's efficiency could be far from this one.", "Spin–orbit coupling may invert these bands, which would make this spectrum's edge false.", "The remaining notes are on the crystal's structure and ground state.", "The crystal lies 50 meV per atom above another structure of this formula, one built by analogy with a form of BiInTe, in space group Pnma."]}, "run_times": {"this_property": ["HSE06 single point with band energies (6 atoms, 108 k-points, bands at 4 k-points): 52 s on 16 vCPUs (AMD EPYC).", "r²SCAN+rVV10 single point with independent-particle optics, 2 runs (6 atoms, 200 k-points): 26 s (1 k-point for the optics, 11 empty bands) and 3.7 min (33 empty bands) on 4 vCPUs.", "Together these used 30 vCPU-minutes."]}}